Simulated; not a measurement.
{"formula": "Hf2Pd3Au", "space_group": "P4mm", "property": "orbital make-up of the electronic states", "method": {"name": "r²SCAN, with Löwdin's projections of the states", "program": "our DFT code", "known_error": "In our tests on 61 crystals, our DFT code and VASP agreed within 0.05 eV on a centre and 1 point on a share nine times in ten, but another choice of orbitals often changes a share by 10 to 60% of itself, and typically moves a centre by 0.1 eV, or by 0.3 for an early metal's d and 0.7 for a metal's p."}, "notes": ["Our DFT code projects the states on free atoms' orbitals, made orthogonal by Löwdin's method, and our own script averages over energy, so counts and shares are approximate.", "A shell's centre is the mean energy of the middle 80% of its filled states, over all its element's atoms, and its marks are the means around their 10% and 90% points. Its count includes its share of the bonds, so a formally empty shell has one too.", "Energies are from the Fermi level, and states are counted down to −12 eV, or −17 for Hf 5d. A shell may have gaps between its marks, so its centre is a mean and needn't be a level. Weight in a distant band can pull a mark far out, and the centre too.", "Densities of states are of both spins, and are converged to about 5%, except beside narrow peaks and in dips. Those at the Fermi level are averaged over about 0.1 eV, so beside a steep edge they take in its tail.", "The rest of the states lies in shells that aren't named, such as most elements' outer s, or in no orbital, as between the atoms. Most metals' empty p shells aren't projected on, so their neighbours' counts and shares take in part of that weight.", "These states are calculated without spin–orbit coupling, which would split Au 5d and Hf 5d."], "values": {"filled_shells": {"Hf 5d": {"electrons_per_atom": 2.9, "centre_eV": -2.74, "lower_mark_eV": -5.7, "upper_mark_eV": -0.4}, "Pd 4d": {"electrons_per_atom": 9.2, "centre_eV": -3.25, "lower_mark_eV": -4.9, "upper_mark_eV": -1.8}, "Au 5d": {"electrons_per_atom": 9.5, "centre_eV": -5.21, "lower_mark_eV": -6.2, "upper_mark_eV": -3.0}}, "states_at_the_fermi_level_per_eV_per_atom": 0.29, "mean_states_per_eV_per_atom_in_ranges_from_the_fermi_level": {"−1.5 to 0 eV": 0.55, "−0.3 to 0 eV": 0.36, "0 to 0.3 eV": 0.31, "0 to 1.5 eV": 0.33}, "shares_at_the_fermi_level_percent": {"Hf 5d": 48, "Pd 4d": 14, "Au 5d": 2, "the rest": 37}, "states_at_the_fermi_level_per_eV_per_atom_of_its_element": {"Hf 5d": 0.41, "Pd 4d": 0.078, "Au 5d": 0.029}}, "structure": {"cell": {"a": 3.45, "c": 8.66}, "sites": [["Hf", "1a", 0, 0, 0], ["Hf", "1b", 0.5, 0.5, 0.488], ["Pd", "1a", 0, 0, 0.3294], ["Pd", "1a", 0, 0, 0.6527], ["Pd", "1b", 0.5, 0.5, 0.1533], ["Au", "1b", 0.5, 0.5, 0.8269]], "relaxed_in": "r²SCAN", "starting_structure": "a calculated one from the Open Quantum Materials Database"}, "ground_state": {"method": "r²SCAN", "program": "our DFT code", "energy_above_hull_meV_per_atom": 0, "magnetic_order": "none"}, "notes_on_the_results": {"notes": ["Within 1.5 eV of the Fermi level the density of states, per eV and atom and averaged over about 0.1 eV, is highest (0.75) at the lower end of that range. Within 1.5 eV of the Fermi level it is lowest (0.28) at +1.30 eV."]}, "run_times": {"this_property": ["Our DFT code, r²SCAN single point with density of states (6 atoms, 400 k-points, 2,888-point k-mesh for the density of states): 81 s on 4 vCPUs (AMD EPYC)."]}}